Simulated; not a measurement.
{"formula": "BaSrSn6", "space_group": "R-3m", "property": "Bader charges", "method": {"name": "r²SCAN, with Bader's analysis of the density", "program": "our DFT code", "known_error": "In our tests on over 100 crystals, our DFT code's and VASP's mean charges of an element differed by 0.01 e in the median, and by about 0.3 e at most, in perchlorates, where our DFT code's match a calculation with all the electrons."}, "notes": ["Sites are numbered by element in the order of the structure's list, and are given only where an element's atoms differ by 0.05 e or more.", "A Bader charge is not an oxidation state: in a salt it's usually smaller, and in an alloy it also counts how the atoms share the space.", "Our own script averages the atoms' charges, and gives any maximum of the density on a bond between two like atoms of a non-metal or metalloid to those atoms.", "Electrons between the atoms, as in an electride, count as an atom's unless the density has a maximum there.", "The values leave out spin–orbit coupling.", "The remaining notes are on the crystal's structure and ground state.", "r²SCAN puts grey tin, the reference for Sn, about 0.1 eV per atom too far below white tin, the metal (against the real difference in Mehl et al., arXiv:2010.07168). So a metal's formation energy can be about 0.1 eV too high for each Sn atom, as our fit to measured intermetallics also finds, with a wide scatter. That changes its energy above the hull only where elemental Sn is a competing phase."], "caution": "The crystal's structure or ground state is in some doubt; see the notes after the results.", "structure": {"cell": {"a": 7.192, "c": 32.967}, "sites": [["Ba", "6c", 0, 0, 0.2084], ["Sr", "6c", 0, 0, 0.3648], ["Sn", "18h", 0.1389, 0.8611, 0.9561], ["Sn", "18h", 0.1464, 0.8536, 0.5433]], "relaxed_in": "r²SCAN", "starting_structure": "a calculated one, made by putting other elements into a structure from the Materials Project or the Crystallography Open Database and relaxing it with the learned potential PET-OMat"}, "values": {"mean_charges_e": {"Ba": 1.19, "Sr": 1.35, "Sn": -0.42}, "charges_of_unlike_sites_e": {"Sn1": -0.45, "Sn2": -0.4}, "mean_basin_volumes_Å3": {"Ba": 27.4, "Sr": 20.8, "Sn": 33.0}}, "ground_state": {"method": "r²SCAN", "program": "our DFT code", "energy_above_hull_meV_per_atom": 69, "magnetic_order": "none"}, "notes_on_the_results": {"notes": ["The remaining notes are on the crystal's structure and ground state.", "Started from a learned potential's guess instead, DFT relaxes the crystal into another form, with space group R-3m and 31.62 Å³ per atom, which is 5 meV per atom lower.", "Another structure of this formula, one from Alexandria in space group P-6m2, lies 13 meV per atom below the crystal."]}, "run_times": {"this_property": ["Our DFT code, r²SCAN single point with Bader charges (16 atoms, 196 k-points): 11 s on 16 vCPUs (Intel Xeon)."]}}